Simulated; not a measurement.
{"formula": "C7H14N4O5S", "space_group": "P1", "property": "relaxed structure and formation energy", "method": {"name": "r²SCAN+rVV10", "program": "dft", "known_error": "On molecular and organic crystals with hydrogen in our tests, none with a Hubbard U, it put 14 formation energies 0.1 eV per atom below their measured enthalpies, and made volumes 5% too small, on average. Its competing phases and elements may have used any of our builds. Put on one zero, their energies agreed within 0.13 meV per atom in nine of ten, but about one magnetic run in fifty ended in another state."}, "notes": ["The hull is built from a list of measured and predicted phases of these elements, in the same method. Most of those were relaxed by a learned potential and then loosely by DFT, which in a few left the potential's cell as it was.", "The formation energy leaves out zero-point energy, which matters with so much hydrogen, and in our tests those of compounds rich in N–H bonds lay 0.06 to 0.19 eV per atom below their measured enthalpies.", "The cohesive energy is relative to free atoms, and not to free molecules.", "An organic compound can lie far above the hull and still keep, since its bonds change only over high barriers.", "The groups are judged by their atoms' distances, and leave out bonds to metals.", "A label such as C1 counts that element's sites, in the structure's order.", "The formation energy is relative to graphite, H₂ molecules, O₂ molecules, N₂ molecules and orthorhombic S₈.", "Our list of phases has no other structure of this formula, so none was compared.", "In a crystal of molecules, the gap in r²SCAN+rVV10 was typically 35 to 45% narrower than by G₀W₀ in our tests."], "values": {"formation_energy_eV_per_atom": -0.378, "energy_above_hull_meV_per_atom": 248, "cohesive_energy_eV_per_atom": 4.35, "band_gap_eV": 4.0, "gap_is_direct": false, "least_direct_gap_eV": 4.16, "density_g_per_cm3": 1.72, "volume_Å3_per_atom": 8.31, "magnetic_order": "none", "covalent_groups_of_non_metals_per_formula_unit": {"C7H14N4O5S": 1}, "dimensions_of_bonding": 0, "is_polar": true, "nearest_neighbours_Å": {"H–O": 0.98, "H–N": 1.02, "C–H": 1.09, "C–N": 1.3, "C–S": 1.67}, "neighbours": {"C1, C2, C5 and C6": "1 H at 1.09 to 1.10 Å, 1 O at 1.42 to 1.43 Å and 2 C at 1.50 to 1.53 Å", "C3": "2 N at 1.30 and 1.37 Å and 1 C at 1.50 Å", "C4": "2 N at 1.34 and 1.37 Å (103° apart) and 1 S at 1.67 Å", "C7": "2 H at 1.09 Å (109° apart), 1 O at 1.43 Å and 1 C at 1.52 Å (O–C–C 113°)", "H1, H3, H4, H10, H11 and H13": "1 C at 1.09 to 1.10 Å", "H2 and H12": "1 O at 0.98 Å, facing 1 O at 1.89 to 1.90 Å (O–H···O 143 to 145°)", "H5": "1 N at 1.02 Å, facing 1 O at 2.10 Å (N–H···O 152°)", "H6 and H8": "1 O at 0.98 to 0.99 Å, facing 1 O at 1.71 to 1.73 Å (O–H···O 178°)", "H7": "1 N at 1.03 Å, facing 1 S at 2.55 Å (N–H···S 152°)", "H9": "1 N at 1.03 Å, facing 1 O at 1.80 Å (N–H···O 151°)", "H14": "1 O at 0.99 Å, facing 1 N at 1.90 Å (O–H···N 141°)", "O1, O2, O3, O4 and O5": "1 H at 0.98 to 0.99 Å and 1 C at 1.42 to 1.43 Å", "N1": "2 H at 1.02 and 1.03 Å (107° apart) and 1 N at 1.39 Å", "N2": "1 C at 1.30 Å and 1 N at 1.37 Å (C–N–N 105°)", "N3": "2 C at 1.37 Å and 1 N at 1.39 Å", "N4": "1 H at 1.03 Å, 1 C at 1.34 Å and 1 N at 1.37 Å (C–N–N 113°)", "S": "1 C at 1.67 Å"}, "lowest_mixture_of_other_formulas": [{"formula": "(NH4)2SO4", "space_group": "Pna2_1", "share_of_atoms": 0.363, "formation_energy_eV_per_atom": -0.92, "structure_is_from": "the Materials Project"}, {"formula": "NH4CH2O2N", "space_group": "Ibam", "share_of_atoms": 0.355, "formation_energy_eV_per_atom": -0.731, "structure_is_from": "the Materials Project"}, {"formula": "C", "share_of_atoms": 0.194}, {"formula": "(NH4)2S", "space_group": "Fm-3m", "share_of_atoms": 0.089, "formation_energy_eV_per_atom": -0.377, "structure_is_from": "OQMD"}], "energy_above_that_mixture_meV_per_atom": 248}, "measured": ["Measured at 298 K: a = 4.875 Å, b = 5.306 Å, c = 10.669 Å, α = 101.49°, β = 92.88° and γ = 90.34° (Zhang et al., Acta Crystallographica E, 2004; COD 2203471). The relaxed volume is 4.6% smaller. In the measured cell, the relaxed fractional coordinates put every atom but H within 0.08 Å of its measured place, and every H within 0.26 Å. A measured place of H is often rough, above all where it was found with X-rays, which hardly see H and put it too near the atom that it is bonded to.", "Measured: volume 8.71 Å³/atom (298 K, diffraction)."], "structure": {"cell": {"a": 4.76, "b": 5.269, "c": 10.508, "alpha": 101.94, "beta": 92.39, "gamma": 89.27}, "sites": [["C", "1a", 0, 0, 0], ["C", "1a", 0.0091, 0.9647, 0.2392], ["C", "1a", 0.1944, 0.1923, 0.2931], ["C", "1a", 0.493, 0.4402, 0.4336], ["C", "1a", 0.8118, 0.0533, 0.8874], ["C", "1a", 0.8287, 0.9901, 0.1186], ["C", "1a", 0.9757, 0.0722, 0.7691], ["H", "1a", 0.0937, 0.8937, 0.7351], ["H", "1a", 0.0848, 0.4397, 0.8372], ["H", "1a", 0.1439, 0.7929, 0.212], ["H", "1a", 0.154, 0.1563, 0.0264], ["H", "1a", 0.2434, 0.2035, 0.5943], ["H", "1a", 0.3208, 0.7633, 1.004], ["H", "1a", 0.4458, 0.9695, 0.517], ["H", "1a", 0.4898, 0.287, 0.8803], ["H", "1a", 0.5779, 0.6627, 0.2953], ["H", "1a", 0.6611, 0.8932, 0.8577], ["H", "1a", 0.6988, 0.1642, 0.1408], ["H", "1a", 0.7339, 0.6211, 0.0421], ["H", "1a", 0.827, 0.1022, 0.6912], ["H", "1a", 0.9407, 0.925, 0.416], ["O", "1a", 0.1375, 0.7578, 0.9569], ["O", "1a", 0.1753, 0.2788, 0.7946], ["O", "1a", 0.6396, 0.7752, 0.0909], ["O", "1a", 0.6669, 0.2908, 0.9327], ["O", "1a", 0.8241, 0.9254, 0.3363], ["N", "1a", 0.2698, 0.0792, 0.5067], ["N", "1a", 0.2798, 0.368, 0.2326], ["N", "1a", 0.3171, 0.2301, 0.4158], ["N", "1a", 0.4617, 0.5181, 0.3198], ["S", "1a", 0.6906, 0.5651, 0.5661]], "relaxed_in": "r²SCAN+rVV10", "before_relaxation": {"source": "a measured one from the Crystallography Open Database", "space_group": "P1", "cell": {"a": 4.875, "b": 5.306, "c": 10.669, "alpha": 101.49, "beta": 92.88, "gamma": 90.34}, "sites": [["C", "1a", 0, 0, 0], ["C", "1a", 0.0062, 0.9647, 0.2361], ["C", "1a", 0.1947, 0.1922, 0.2893], ["C", "1a", 0.489, 0.4392, 0.4263], ["C", "1a", 0.8187, 0.0458, 0.8861], ["C", "1a", 0.8325, 0.9886, 0.1151], ["C", "1a", 0.9774, 0.0694, 0.7714], ["H", "1a", 0.0699, 0.9087, 0.742], ["H", "1a", 0.1123, 0.4018, 0.8407], ["H", "1a", 0.1177, 0.8101, 0.2165], ["H", "1a", 0.1381, 0.1386, 0.0232], ["H", "1a", 0.2536, 0.19, 0.5783], ["H", "1a", 0.2847, 0.7649, 0.9975], ["H", "1a", 0.3968, 0.9751, 0.5047], ["H", "1a", 0.5351, 0.2814, 0.8848], ["H", "1a", 0.5517, 0.6407, 0.2964], ["H", "1a", 0.684, 0.9046, 0.8616], ["H", "1a", 0.7253, 0.146, 0.1342], ["H", "1a", 0.7286, 0.6429, 0.0564], ["H", "1a", 0.8492, 0.0962, 0.7029], ["H", "1a", 0.9042, 0.9206, 0.3963], ["O", "1a", 0.1343, 0.7612, 0.9592], ["O", "1a", 0.1773, 0.2747, 0.7961], ["O", "1a", 0.6457, 0.7726, 0.0874], ["O", "1a", 0.678, 0.2807, 0.9286], ["O", "1a", 0.8187, 0.9309, 0.3294], ["N", "1a", 0.2622, 0.0867, 0.5019], ["N", "1a", 0.2769, 0.3621, 0.2269], ["N", "1a", 0.3138, 0.2334, 0.41], ["N", "1a", 0.4624, 0.5125, 0.3136], ["S", "1a", 0.6853, 0.567, 0.5562]]}}, "notes_on_the_results": {"notes": ["DFT reaches this structure both by itself and after a learned potential has taken the relaxation's first steps. No distortion of lower symmetry was looked for, except any that an order of spins or orbitals brings, so the crystal may be unstable against one.", "The strongest bonds, judged by their lengths, form separate C₇H₁₄O₅N₄S groups, and the shortest contact between those is H–O at 1.71 Å. Between atoms other than H it is O–O at 2.70 Å.", "No moments survive from a start with parallel spins.", "The band gap is indirect, from the zone-boundary point k = (0, 0, 0.5) to the zone-boundary point k = (0, 0.5, 0). The least direct gap lies at the zone-boundary point k = (0, 0.5, 0). Here k is in the reciprocal axes of the conventional cell."]}, "run_times": {"relaxation_and_ground_state": ["The learned potential PET-MAD, first guess at the structure, which DFT may not use (31 atoms): 21 s on 4 vCPUs (Intel Xeon).", "r²SCAN+rVV10 single point, 2 runs (31 atoms, 40 k-points, spin-polarised): 7 to 9 s each on 16 vCPUs (AMD EPYC).", "r²SCAN+rVV10 relaxation, 4 runs (31 atoms): from 12 s (24 k-points, 7 steps) to 37 s (24 k-points, 9 steps) on 16 vCPUs, summing to 93 s.", "r²SCAN+rVV10 single point with band energies, 2 runs (31 atoms, 40 k-points): 14 s (bands at 45 k-points) and 25 s (bands at 139 k-points) on 16 vCPUs (Intel Xeon).", "Together these used 41 vCPU-minutes."]}}